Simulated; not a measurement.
{"property": "core-level binding energies and their shifts (XPS)", "surface": "bare CoSi₂(111), ending in a Si–Co–Si trilayer", "species": "TaF5 (tantalum pentafluoride), adsorbed whole. Its Ta is bonded to 1 Co and 1 Si of the surface; 2 of its F are each bonded to 1 Si of the surface.", "structure_from": "r²SCAN+rVV10 in our DFT code relaxed it, after a search with a learned potential. It's the lowest structure found in which the adsorbate stays whole, and its reactions, which may lead lower, weren't searched for. In that functional it lies at -1.60 eV from the clean slab and the free adsorbate.", "series": ["Core levels after adsorption of compounds of Ta on bare CoSi₂(111), ending in a Si–Co–Si trilayer, changing the ligands", "Core levels after adsorption of TaF5 on bare silicides and aluminides, changing the compound"], "slab": "The slab was cut from the bulk crystal, with 3 Si–Co–Si trilayers. The lowest is held at the bulk's places. Here its cell has 54 Si, 27 Co, Ta and 5 F in all, on 1.10 nm², which makes 0.91 of the added species per nm².", "definition": "A binding energy is the energy that takes one electron out of that atom's core shell, with the other electrons relaxed and the nuclei held, as in the main line of an X-ray photoelectron spectrum (XPS). It counts from the Fermi level. For a shift from a gas, the clean face's work function is added. A shift is this line less the other, so that a positive one is a higher binding energy. Its initial-state part is the change in the depth of the shell's Kohn–Sham level without a hole, and its final-state part is the rest, which is negative where the hole is better screened. Satellites, multiplets and vibrations are left out.", "method": "Plane-wave PAW DFT in VASP 6.6.1, in r²SCAN, RPBE and PBEsol, all on that one structure, with a cutoff of 450 eV, real-space projectors, Gaussian smearing of 0.15 eV, a shifted 3×3 mesh, and the Coulomb kernel cut off across the vacuum. The PAW files are Si_GW, Co, Ta_pv and F. Each energy is the difference of two self-consistent total energies, with and without the hole (ΔSCF). The hole is spherical and has no spin, and the rest of the core is frozen. The runs have no spin. The electron goes to the Fermi level. Our own classical correction, for a charge and its mirror image with the calculated dipole, takes out the repulsion of the hole's periodic images. Charges are Bader's, from critic2, and count the hole's own. They're only a rough guide to a shift, since a hole makes its atom's basin swell, and the border between two atoms of one element moves easily. So a species' gain of Bader electrons overstates what the hole draws from the slab, most of all where its atom is bonded to the surface. A bond here is a distance within about 0.4 Å of the sum of two covalent radii.", "scale": "The calculation gives only differences, so each functional is made to match one measured line of each element, which no shift depends on: Ta 4f7/2 at 21.6 eV from the Fermi level in tantalum (as given by the X-Ray Data Booklet); F 1s at 694.31 eV in HF gas (as given by Beach, 1985); Co 2p3/2 at 778.06 eV from the Fermi level in CoTe₂ (as given by Shelke et al., 2025); Si 2p3/2 at 107.1 eV in SiH4 gas (our estimate from the 107.3 eV that Ozaki et al., 2016 give for Si 2p, which we take for the doublet's centre).", "known_errors": "Our lab check was on faces of metals, clean and with atoms or small molecules. r²SCAN missed 19 measured shifts of the substrate's own top atoms by 0.07 eV on average, or 20% of their mean size (RPBE by 0.06 eV and PBEsol by 0.06 eV), and by 0.1 at most, and had the right sign in 15 of the 15 of 0.2 eV or more. It missed 34 binding energies by 0.20 eV on average, or 0.05% (RPBE by 0.26 eV and PBEsol by 0.27 eV), and by 0.7 at most. In a change of those from one species or surface to another it missed by 0.29 eV, or 23% of the changes' mean size. That met our own marks. It had no case like this one, with such a species on this sort of substrate, so these values' errors may be larger. A transition metal's own line in a compound is less sure: r²SCAN missed 6 measured shifts of Ti, Cr, Fe and Co between gases by 0.45 eV on average, or 18% (HSE06 by 0.30 eV). The scale of Ta and Co is set in a metallic crystal, and carries over to other materials less well. On such scales r²SCAN's binding energies of gases were off from measurements by -0.1 to +0.1 eV for Sn, -1.2 to -0.3 eV for Ti, -1.1 to -0.3 eV for Cr, +0.3 to +0.4 eV for Fe and +0.2 to +0.9 eV for Co (at most 0.3%), and no other element was tested. A distance between such a line and another element's has that error too, and shifts between like compounds should be surer. On the molecules by which we chose the PAW files, r²SCAN's shifts differed on average from those of all-electron PySCF, whose whole core relaxes, by 0.19 eV for Ta (6%; 3 molecules; 0.07 eV in the final-state part alone), 0.03 eV for F (3%; 8 molecules; 0.01 eV in the final-state part alone), 0.04 eV for Co (5%; 2 molecules; 0.17 eV in the final-state part alone) and 0.18 eV for Si (7%; 6 molecules; 0.11 eV in the final-state part alone). In tests on Al, Cu or Ru, a line moved by 0.02 eV on average and 0.07 at most with the holes twice as far apart, at the same coverage (6 holes, in PBEsol); by 0.01 eV on average and 0.02 at most with a finer k-mesh (6 holes, in PBEsol); by 0.04 eV on average and 0.14 at most with a cutoff of 600 eV and exact projectors (6 holes, in r²SCAN). At the top of a tall species the holes' distance moved one by 0.11 eV. No thicker slab of a metal was tested. No shift of a surface species from a free molecule was checked against measurements, and such a one also has the error of the face's vacuum level. The lines are for this coverage, and include the field of the species in the other cells. In three PBEsol tests outside metals, a quarter of the coverage moved a line by 0.14 to 0.37 eV, or 14 to 27% of the species' change to the vacuum level. A line also depends on its structure: bonds 0.02 Å shorter moved one molecule's Hf 4f by 0.22 eV.", "doubts_on_the_structure": ["It counts as whole, but has 2 Ta–F bonds stretched by over 18%, and so has gone part of the way to a reaction."], "substrate": {"about": "Its own lines are of a hole in a supercell of 81 atoms of the bulk crystal, at the slab's calculated lattice. The scales' crystals have lattices of their own, so even a pure metal's line can differ a little from the one that sets its scale.", "binding_energy_eV": {"Co 2p3/2": {"r²SCAN": 778.54, "RPBE": 778.61, "PBEsol": 778.59}, "Si 2p3/2": {"r²SCAN": 99.39, "RPBE": 99.5, "PBEsol": 99.58}}, "clean_face's_work_function_eV": {"r²SCAN": 5.29, "RPBE": 5.06, "PBEsol": 5.2}, "work_function_with_the_species_in_r²SCAN_eV": 5.47}, "lines": [{"line": "Ta 4f7/2", "atom": "Ta1", "which_is": "Ta in TaF5, bonded to 5 F, and to Co and Si of the surface", "atoms_like_it_with_itself": 1, "bond_lengths_ang": {"F": [1.85, 1.85, 1.86, 2.31, 2.31], "surface Co": [2.48], "surface Si": [3.11]}, "height_over_the_clean_face's_outermost_heavy_atom_ang": 2.1, "binding_energy_eV": {"r²SCAN": 25.6, "RPBE": 25.32, "PBEsol": 25.23}, "shifts": [{"from": "free TaF5's Ta bonded to 5 F", "eV": {"r²SCAN": -5.09, "RPBE": -4.95, "PBEsol": -4.9}, "initial-state_part_in_r²SCAN_eV": -0.89, "final-state_part_in_r²SCAN_eV": -4.2}], "in_r²SCAN": {"bader_charge_without_and_with_the_hole_e": [2.57, 2.15], "species'_gain_of_bader_electrons_with_the_hole": 1.2, "correction_for_the_hole's_images_already_included_eV": 0.0}}, {"line": "F 1s", "atom": "F2", "which_is": "F in TaF5, bonded to Ta, and to Si of the surface", "atoms_like_it_with_itself": 2, "bond_lengths_ang": {"Ta": [2.31], "surface Si": [1.69]}, "height_over_the_clean_face's_outermost_heavy_atom_ang": 1.7, "binding_energy_eV": {"r²SCAN": 685.46, "RPBE": 685.39, "PBEsol": 685.49}, "shifts": [{"from": "free TaF5's F bonded to Ta (the mean of 5 such atoms, at 693.10 eV in r²SCAN, which lie from 692.56 to 693.46)", "eV": {"r²SCAN": -2.35, "RPBE": -2.43, "PBEsol": -2.39}, "initial-state_part_in_r²SCAN_eV": 0.36, "final-state_part_in_r²SCAN_eV": -2.71}], "in_r²SCAN": {"bader_charge_without_and_with_the_hole_e": [-0.86, -0.11], "species'_gain_of_bader_electrons_with_the_hole": 0.41, "correction_for_the_hole's_images_already_included_eV": -0.01}}, {"line": "F 1s", "atom": "F3", "which_is": "F in TaF5, bonded to Ta", "atoms_like_it_with_itself": 3, "bond_lengths_ang": {"Ta": [1.85]}, "height_over_the_clean_face's_outermost_heavy_atom_ang": 2.7, "binding_energy_eV": {"r²SCAN": 684.92, "RPBE": 684.92, "PBEsol": 684.99}, "shifts": [{"from": "free TaF5's F bonded to Ta (the mean of 5 such atoms, at 693.10 eV in r²SCAN, which lie from 692.56 to 693.46)", "eV": {"r²SCAN": -2.89, "RPBE": -2.9, "PBEsol": -2.89}, "initial-state_part_in_r²SCAN_eV": -0.16, "final-state_part_in_r²SCAN_eV": -2.73}], "in_r²SCAN": {"bader_charge_without_and_with_the_hole_e": [-0.62, 0.03], "species'_gain_of_bader_electrons_with_the_hole": 0.68, "range_of_the_like_atoms'_initial-state_shifts_from_this_one_eV": [-0.18, 0.0], "correction_for_the_hole's_images_already_included_eV": -0.05}}, {"line": "Co 2p3/2", "atom": "Co4", "which_is": "surface Co bonded to 7 Si, and to Ta of the species", "atoms_like_it_with_itself": 1, "bond_lengths_ang": {"Si": "2.26 to 2.47", "species Ta": [2.48]}, "height_over_the_clean_face's_outermost_heavy_atom_ang": -0.4, "binding_energy_eV": {"r²SCAN": 778.93, "RPBE": 778.95, "PBEsol": 778.93}, "shifts": [{"from": "the substrate's own line", "eV": {"r²SCAN": 0.39, "RPBE": 0.35, "PBEsol": 0.34}, "initial-state_part_in_r²SCAN_eV": 0.44, "final-state_part_in_r²SCAN_eV": -0.05}], "in_r²SCAN": {"bader_charge_without_and_with_the_hole_e": [-1.27, -0.98], "correction_for_the_hole's_images_already_included_eV": 0.0}}, {"line": "Si 2p3/2", "atom": "Si5", "which_is": "surface Si bonded to 3 Co and 3 Si, and to F of the species", "atoms_like_it_with_itself": 2, "bond_lengths_ang": {"Co": [2.26, 2.26, 2.29], "Si": [2.56, 2.58, 2.6], "species F": [1.69]}, "height_over_the_clean_face's_outermost_heavy_atom_ang": 0.0, "binding_energy_eV": {"r²SCAN": 99.9, "RPBE": 99.95, "PBEsol": 100.02}, "shifts": [{"from": "the substrate's own line", "eV": {"r²SCAN": 0.51, "RPBE": 0.46, "PBEsol": 0.44}, "initial-state_part_in_r²SCAN_eV": 0.41, "final-state_part_in_r²SCAN_eV": 0.1}], "in_r²SCAN": {"bader_charge_without_and_with_the_hole_e": [1.11, 0.26], "correction_for_the_hole's_images_already_included_eV": 0.0}}, {"line": "Si 2p3/2", "atom": "Si6", "which_is": "surface Si bonded to 3 Co and 3 Si, and to Ta of the species", "atoms_like_it_with_itself": 1, "bond_lengths_ang": {"Co": [2.24, 2.24, 2.26], "Si": [2.59, 2.59, 2.6], "species Ta": [3.11]}, "height_over_the_clean_face's_outermost_heavy_atom_ang": 0.0, "binding_energy_eV": {"r²SCAN": 98.65, "RPBE": 98.78, "PBEsol": 98.92}, "shifts": [{"from": "the substrate's own line", "eV": {"r²SCAN": -0.74, "RPBE": -0.72, "PBEsol": -0.66}, "initial-state_part_in_r²SCAN_eV": -0.46, "final-state_part_in_r²SCAN_eV": -0.28}], "in_r²SCAN": {"bader_charge_without_and_with_the_hole_e": [0.49, -0.4], "correction_for_the_hole's_images_already_included_eV": 0.0}}], "agreement_of_the_functionals": {"shifts_whose_sign_they_agree_on": 6, "shifts_whose_sign_they_disagree_on": 0, "their_mean_span": "0.08 eV, or 4% of the shifts' mean size"}, "clean_face's_top_atoms'_binding_energies_in_r²SCAN_eV": ["Si bonded to 3 Co and 3 Si, 0.0 Å deep: 98.54", "Co bonded to 7 Si, 0.7 Å deep: 778.24", "Si bonded to 4 Co and 3 Si, 1.4 Å deep: 99.23", "Si bonded to 4 Co, 2.9 Å deep: 99.33"], "structure": {"about": "In Å, with z along the outward normal. The atoms with lines are numbered, and the rest of the species and the slab's nearest atoms follow.", "cell_ang": [[11.259, 0.0, 0.0], [-5.629, 9.75, 0.0], [0.0, 0.0, 21.0]], "atoms": ["Ta1 0.00 0.00 0.00", "F2 -2.00 -1.08 -0.42", "F3 1.31 1.13 0.65", "Co4 0.00 0.12 -2.47", "Si5 1.94 -0.97 -2.09", "Si6 0.00 2.34 -2.05", "F 0.00 -1.58 0.97", "F 2.00 -1.08 -0.41", "F -1.31 1.12 0.65", "Si -1.94 -0.98 -2.10", "Co 1.87 3.37 -2.72", "Co -1.87 3.37 -2.72", "Co 3.76 0.14 -2.84", "Co 1.89 -3.13 -2.86", "Si 0.01 -2.00 -3.45", "Si -1.84 1.21 -3.49", "Si 1.85 1.21 -3.49", "Si 0.00 0.12 -4.94", "Si 3.78 -2.05 -3.51", "Si 0.01 4.47 -3.52", "Co -1.88 -3.13 -2.86", "Co -3.75 0.14 -2.85"]}, "run_times": ["the ground state of a slab in VASP, in PBEsol and then RPBE and then r²SCAN (87 atoms): 1,992 s on 16 vCPUs (AMD EPYC).", "a core hole of a slab in VASP, in PBEsol and then RPBE and then r²SCAN, 6 runs (87 atoms): 1,052 to 1,933 s each on 16 vCPUs (AMD EPYC, Intel Xeon)."]}